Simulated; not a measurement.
{"property": "core-level binding energies and their shifts (XPS)", "surface": "hydroxylated bixbyite In₂O₃(111), with 3.4 bridging OH per nm²", "species": "What this step leaves on the surface.", "step": "First ligand exchange, on hydroxylated bixbyite In₂O₃(111), with 3.4 bridging OH per nm²: AlCl₃ monomer binds at O–H and loses Cl as HCl", "equation": "O–H* + AlCl₃ → O–AlCl₂* + HCl", "notation": "A star marks what is bound to the surface. AlCl₃ arrives as a monomer. Such compounds can form dimers or chains, and the energies leave out what it takes to part those.", "molecules": ["AlCl₃, aluminium trichloride", "HCl, hydrogen chloride"], "structure_from": "r²SCAN+rVV10 in our DFT code relaxed it, after a search with a learned potential. In that functional the step's energy is -1.90 eV, where a negative one is downhill. That doesn't show that the step occurs, and the product may have lower forms.", "series": ["Core levels after a step on several surfaces: AlCl₃ monomer binds at X–H and loses Cl as HCl, changing the surface", "Core levels after a step on hydroxylated bixbyite In₂O₃(111), with 3.4 bridging OH per nm²: MCl₃ binds at O–H and loses Cl as HCl, changing the central atom M", "Core levels after a step on hydroxylated bixbyite In₂O₃(111), with 3.4 bridging OH per nm²: AlL₃ binds at O–H and loses L as HL, changing the ligand L"], "slab": "The slab was cut from the bulk crystal, with 3 trilayers, of which the lowest is held. Water was split on it, at places that were sought with the learned potential PET-MAD and ranked in r²SCAN+rVV10. Its back has the same ending, which is held too. Here its cell has 78 O, 48 In, 11 H, Al and 2 Cl in all, on 1.78 nm², which makes 0.56 of the added species per nm².", "definition": "A binding energy is the energy that takes one electron out of that atom's core shell, with the other electrons relaxed and the nuclei held, as in the main line of an X-ray photoelectron spectrum (XPS). It counts from the clean face's vacuum level, with the substrate's own lines held where they are on the clean face, as spectra are aligned in practice. A measured spectrum counts from the sample's Fermi level, and so lies several eV lower, so it's the distances between the lines here, the substrate's included, that compare with one. A shift is this line less the other, so that a positive one is a higher binding energy. Its initial-state part is the change in the depth of the shell's Kohn–Sham level without a hole, and its final-state part is the rest, which is negative where the hole is better screened. Satellites, multiplets and vibrations are left out.", "method": "Plane-wave PAW DFT in VASP 6.6.1, in r²SCAN, HSE06 and PBEsol, all on that one structure, with a cutoff of 450 eV, real-space projectors, Gaussian smearing of 0.05 eV, the Γ point, and the Coulomb kernel cut off across the vacuum. The PAW files are O, In_d, H, Al_GW and Cl_GW. Each energy is the difference of two self-consistent total energies, with and without the hole (ΔSCF). The hole is spherical and has no spin, and the rest of the core is frozen. The runs have no spin. The electron leaves the slab. Our own classical correction turns the thin slab, with a hole in every cell, into a thick solid with one hole. It treats the hole as a charge in a layered dielectric (after Komsa and Pasquarello, Phys. Rev. Lett. 110, 095505, 2013), whose permittivity is the slab's own answer to a field in r²SCAN. With a hole the bands' fillings are held, with few or no empty bands, so VASP's warnings of too few bands and of their order are expected. The energy is minimised until a step gains under 3 meV, or for at most 16 steps (twice, if those still gain over 30), in PBEsol from the ground state's orbitals, and then in each other functional from the last one's. That aims at the state which grows out of the ground state, though where the hole pulls an empty level down, electrons can drift into it. Charges are Bader's, from critic2, and count the hole's own. They're only a rough guide to a shift, since a hole makes its atom's basin swell, and the border between two atoms of one element moves easily. So a species' gain of Bader electrons overstates what the hole draws from the slab, most of all where its atom is bonded to the surface. A bond here is a distance within about 0.4 Å of the sum of two covalent radii. For H that is 0.3 Å, so a line's fragment may be named without an H that bridges to the surface.", "scale": "The calculation gives only differences, so each functional is made to match one measured line of each element, which no shift depends on: Al 2p3/2 at 72.7 eV from the Fermi level in aluminium (as given by Preobrajenski et al., 2021), with HSE06 made to match r²SCAN on AlCl3 gas instead; Cl 2p3/2 at 207.39 eV in HCl gas (as given by Beach, 1985); O 1s at 539.9 eV in H2O gas (as given by Ozaki et al., 2016); In 3d5/2 at 443.9 eV from the Fermi level in indium (as given by the X-Ray Data Booklet), with HSE06 made to match r²SCAN on InMe3 gas instead. ", "known_errors": "Our lab check was on OH, water and small molecules on oxides, half of them on TiO₂. r²SCAN missed 14 measured shifts between two lines of one element in one sample by 0.30 eV on average, or 11% of their mean size (HSE06 by 0.31 eV and PBEsol by 0.29 eV), and by 1.1 at most, and had the right sign in 14 of the 14 of 0.2 eV or more. It missed 4 distances between lines of unlike elements by 0.34 eV on average, or 0.16% (HSE06 by 0.26 eV and PBEsol by 0.53 eV), and by 0.5 at most. That met our own marks. It had no case like this one, with such a species on this sort of substrate, so these values' errors may be larger. The scale of Al and In is set in a metallic crystal, and carries over to other materials less well. On such scales r²SCAN's binding energies of gases were off from measurements by -0.1 to +0.1 eV for Sn, -1.2 to -0.3 eV for Ti, -1.1 to -0.3 eV for Cr, +0.3 to +0.4 eV for Fe and +0.2 to +0.9 eV for Co (at most 0.3%), and no other element was tested. A distance between such a line and another element's has that error too, and shifts between like compounds should be surer. On the molecules by which we chose the PAW files, r²SCAN's shifts differed on average from those of all-electron PySCF, whose whole core relaxes, by 0.15 eV for Al (6%; 6 molecules; 0.09 eV in the final-state part alone), 0.09 eV for Cl (3%; 7 molecules; 0.03 eV in the final-state part alone), 0.03 eV for O (2%; 8 molecules; 0.05 eV in the final-state part alone) and 0.04 eV for In (2%; 3 molecules; 0.08 eV in the final-state part alone). In tests on a few insulators and semiconductors, a line moved by 0.03 eV on average and 0.16 at most with the holes twice as far apart, at the same coverage (21 holes, in PBEsol); by 0.03 eV on average and 0.10 at most with a thicker slab (9 holes, in PBEsol); by 0.01 eV on average and 0.08 at most with a finer k-mesh (15 holes, in PBEsol); by 0.03 eV on average and 0.13 at most with a cutoff of 600 eV and exact projectors (9 holes, in r²SCAN). Between our thin slabs of one compound, the distance of the substrate's own lines from each other varies by up to about 0.4 eV (0.7 in SrTiO₃). No shift of a surface species from a free molecule was checked against measurements, and such a one also has the error of the face's vacuum level. The lines are for this coverage, and include the field of the species in the other cells. In three PBEsol tests outside metals, a quarter of the coverage moved a line by 0.14 to 0.37 eV, or 14 to 27% of the species' change to the vacuum level. A line also depends on its structure: bonds 0.02 Å shorter moved one molecule's Hf 4f by 0.22 eV.", "substrate": {"about": "Its own lines are of a hole on one atom near the clean slab's middle, which is only 4 Å under its outermost atoms, moved by their initial-state shifts to the mean of that element's atoms there.", "binding_energy_eV": {"In 3d5/2": {"r²SCAN": 448.24, "HSE06": 448.26, "PBEsol": 448.19}, "O 1s": {"r²SCAN": 533.87, "HSE06": 533.83, "PBEsol": 534.06}}, "standard_deviation_of_those_atoms'_levels_in_r²SCAN_eV": {"In": 0.26, "O": 0.22}, "electronic_permittivity_in_the_slab's_middle_in_r²SCAN": 4.4, "change_of_the_vacuum_level_from_the_clean_face's_in_r²SCAN_eV": 0.99}, "lines": [{"line": "Al 2p3/2", "atom": "Al1", "which_is": "Al in AlCl2, bonded to 2 Cl, and to 2 O of the surface", "atoms_like_it_with_itself": 1, "bond_lengths_ang": {"Cl": [2.1, 2.16], "surface O": [1.75, 1.8]}, "height_over_the_clean_face's_outermost_heavy_atom_ang": 1.3, "binding_energy_eV": {"r²SCAN": 78.75, "HSE06": 78.7, "PBEsol": 78.54}, "shifts": [{"from": "free AlCl3's Al bonded to 3 Cl", "eV": {"r²SCAN": -3.89, "HSE06": -3.94, "PBEsol": -3.87}, "initial-state_part_in_r²SCAN_eV": -2.8, "final-state_part_in_r²SCAN_eV": -1.09}], "in_r²SCAN": {"bader_charge_without_and_with_the_hole_e": [2.43, 2.75], "species'_gain_of_bader_electrons_with_the_hole": 0.3, "correction_for_the_hole's_images_already_included_eV": 2.05}}, {"line": "Cl 2p3/2", "atom": "Cl2", "which_is": "Cl in AlCl2, bonded to Al", "atoms_like_it_with_itself": 1, "bond_lengths_ang": {"Al": [2.1]}, "height_over_the_clean_face's_outermost_heavy_atom_ang": 2.2, "binding_energy_eV": {"r²SCAN": 203.23, "HSE06": 203.21, "PBEsol": 203.25}, "shifts": [{"from": "free AlCl3's Cl bonded to Al", "eV": {"r²SCAN": -3.2, "HSE06": -3.22, "PBEsol": -3.19}, "initial-state_part_in_r²SCAN_eV": -2.18, "final-state_part_in_r²SCAN_eV": -1.02}], "in_r²SCAN": {"bader_charge_without_and_with_the_hole_e": [-0.81, 0.03], "species'_gain_of_bader_electrons_with_the_hole": 0.12, "correction_for_the_hole's_images_already_included_eV": 2.14}}, {"line": "Cl 2p3/2", "atom": "Cl3", "which_is": "Cl in AlCl2, bonded to Al", "atoms_like_it_with_itself": 1, "bond_lengths_ang": {"Al": [2.16]}, "hydrogen_bonds": ["accepted from O, 2.34 Å from the H"], "height_over_the_clean_face's_outermost_heavy_atom_ang": 2.4, "binding_energy_eV": {"r²SCAN": 203.65, "HSE06": 203.63, "PBEsol": 203.67}, "shifts": [{"from": "free AlCl3's Cl bonded to Al", "eV": {"r²SCAN": -2.78, "HSE06": -2.79, "PBEsol": -2.78}, "initial-state_part_in_r²SCAN_eV": -1.65, "final-state_part_in_r²SCAN_eV": -1.13}], "in_r²SCAN": {"bader_charge_without_and_with_the_hole_e": [-0.82, 0.01], "species'_gain_of_bader_electrons_with_the_hole": 0.13, "correction_for_the_hole's_images_already_included_eV": 2.14}}, {"line": "O 1s", "atom": "O4", "which_is": "surface O bonded to H and In, and to Al of the species", "atoms_like_it_with_itself": 1, "bond_lengths_ang": {"H": [0.96], "In": [2.23], "species Al": [1.8]}, "height_over_the_clean_face's_outermost_heavy_atom_ang": 0.8, "binding_energy_eV": {"r²SCAN": 536.65, "HSE06": 536.62, "PBEsol": 536.61}, "shifts": [{"from": "the substrate's own line", "eV": {"r²SCAN": 2.78, "HSE06": 2.8, "PBEsol": 2.55}, "initial-state_part_in_r²SCAN_eV": 1.03, "final-state_part_in_r²SCAN_eV": 1.75}], "in_r²SCAN": {"bader_charge_without_and_with_the_hole_e": [-1.43, -0.86], "correction_for_the_hole's_images_already_included_eV": 1.96}}, {"line": "In 3d5/2", "atom": "In5", "which_is": "surface In bonded to 5 O", "atoms_like_it_with_itself": 1, "bond_lengths_ang": {"O": [2.09, 2.12, 2.13, 2.17, 2.28]}, "height_over_the_clean_face's_outermost_heavy_atom_ang": -1.5, "binding_energy_eV": {"r²SCAN": 448.76, "HSE06": 448.82, "PBEsol": 448.69}, "shifts": [{"from": "the substrate's own line", "eV": {"r²SCAN": 0.52, "HSE06": 0.56, "PBEsol": 0.5}, "initial-state_part_in_r²SCAN_eV": 0.47, "final-state_part_in_r²SCAN_eV": 0.05}], "in_r²SCAN": {"bader_charge_without_and_with_the_hole_e": [1.88, 2.28], "correction_for_the_hole's_images_already_included_eV": 1.7}}, {"line": "O 1s", "atom": "O6", "which_is": "surface O bonded to 3 In, and to Al of the species", "atoms_like_it_with_itself": 1, "bond_lengths_ang": {"In": [2.17, 2.26, 2.4], "species Al": [1.75]}, "height_over_the_clean_face's_outermost_heavy_atom_ang": -0.4, "binding_energy_eV": {"r²SCAN": 534.59, "HSE06": 534.55, "PBEsol": 534.7}, "shifts": [{"from": "the substrate's own line", "eV": {"r²SCAN": 0.72, "HSE06": 0.72, "PBEsol": 0.65}, "initial-state_part_in_r²SCAN_eV": 0.2, "final-state_part_in_r²SCAN_eV": 0.52}], "in_r²SCAN": {"bader_charge_without_and_with_the_hole_e": [-1.45, -0.88], "correction_for_the_hole's_images_already_included_eV": 1.85}}], "agreement_of_the_functionals": {"shifts_whose_sign_they_agree_on": 6, "shifts_whose_sign_they_disagree_on": 0, "their_mean_span": "0.08 eV, or 4% of the shifts' mean size"}, "clean_face's_top_atoms'_binding_energies_in_r²SCAN_eV": ["O bonded to H and 2 In, 0.0 Å deep: 535.39", "In bonded to 6 O, 1.2 Å deep: 448.66", "O bonded to H and 3 In, 0.3 Å deep: 536.43", "O bonded to 3 In, 0.8 Å deep: 533.67", "In bonded to 5 O, 1.3 Å deep: 448.44", "O bonded to 4 In, 2.2 Å deep: 533.57", "O bonded to 4 In, 1.9 Å deep: 534.00", "In bonded to 5 O, 1.7 Å deep: 448.78"], "structure": {"about": "In Å, with z along the outward normal. The atoms with lines are numbered, and the rest of the species and the slab's nearest atoms follow.", "cell_ang": [[14.324, 0.0, 0.0], [-7.162, 12.405, 0.0], [0.0, 0.0, 23.0]], "atoms": ["Al1 0.00 0.00 0.00", "Cl2 -0.26 -1.85 0.97", "Cl3 1.23 1.39 1.09", "O4 -1.56 0.76 -0.44", "In5 -5.07 0.98 -2.76", "O6 0.59 -0.15 -1.64", "H -1.78 1.61 -0.04", "O -6.87 0.10 -2.18", "O -3.12 1.62 -3.31", "O -5.31 0.95 -4.88", "In 2.17 0.86 -2.75", "O -5.17 3.03 -2.08", "In -1.20 1.12 -2.61", "In 0.38 -2.07 -2.81", "O -4.64 -1.24 -3.06", "H 2.00 2.72 -0.67", "O 2.24 -1.05 -3.69", "O -1.43 -0.82 -3.47", "O 0.52 1.85 -3.70", "O -1.28 3.22 -2.05", "O 2.16 2.85 -1.62", "O 3.86 -0.10 -1.58", "In -6.79 -1.84 -3.00", "In -3.40 2.08 -5.44", "O 1.93 -3.22 -1.94", "H 3.85 0.03 -0.62", "In -4.74 -1.03 -5.53", "In -3.24 3.86 -2.49"]}, "run_times": ["the ground state of a slab in VASP, in PBEsol and then r²SCAN and then HSE06, with its answer to a field (140 atoms): 5,709 s on 16 vCPUs (AMD EPYC).", "a core hole of a slab in VASP, in PBEsol and then r²SCAN and then HSE06, 6 runs (140 atoms): 1,886 to 3,183 s each on 16 vCPUs (AMD EPYC, Intel Xeon)."]}